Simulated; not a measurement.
{"formula": "RbLuP2S6", "space_group": "P-1", "property": "relaxed structure and formation energy", "method": {"name": "r²SCAN", "program": "dft", "known_error": "On compounds other than oxides and halides in our tests, it missed measured formation enthalpies by 0.06 eV per atom and volumes by 1.6% on average. Its competing phases and elements may have used any of our builds. Put on one zero, their energies agreed within 0.13 meV per atom in nine of ten, but about one magnetic run in fifty ended in another state."}, "notes": ["A learned potential took the relaxation's first steps, and DFT finished it. No distortion of lower symmetry was looked for, except any that an order of spins or orbitals brings, so the crystal may be unstable against one.", "The hull is built from a list of measured and predicted phases of these elements, in the same method. Most of those were relaxed by a learned potential and then loosely by DFT, which in a few left the potential's cell as it was.", "A label such as P1 counts that element's sites, in the structure's order.", "Our list of phases has no other structure of this formula, so none was compared.", "The gap in r²SCAN is typically 20 to 30% too narrow, by our tests."], "values": {"formation_energy_eV_per_atom": -1.088, "energy_above_hull_meV_per_atom": 0, "cohesive_energy_eV_per_atom": 4.05, "band_gap_eV": 2.98, "gap_is_direct": false, "least_direct_gap_eV": 3.05, "density_g_per_cm3": 3.46, "volume_Å3_per_atom": 24.72, "magnetic_order": "none", "dimensions_of_bonding": 3, "is_polar": false, "nearest_neighbours_Å": {"P–S": 2.0, "Lu–S": 2.72, "Rb–S": 3.22}, "neighbours": {"Rb": "8 S at 3.22 to 3.61 Å [1 more S at 4.02 Å]", "Lu": "7 S at 2.72 to 3.02 Å", "P1 and P2": "3 S at 2.00 to 2.05 Å and 1 P at 2.23 to 2.30 Å", "S1, S4 and S6": "1 P at 2.00 to 2.03 Å, 1 Lu at 2.72 to 2.87 Å and 1 Rb at 3.22 to 3.48 Å", "S2 and S3": "1 P at 2.02 to 2.03 Å, 1 Lu at 2.73 to 2.75 Å and 2 Rb at 3.28 to 3.61 Å", "S5": "1 P at 2.05 Å, 2 Lu at 2.86 and 3.02 Å and 1 Rb at 3.43 Å"}, "shortest_distances_of_other_pairs_Å": {"Lu–P": 3.29, "Rb–P": 3.82}, "lowest_mixture_of_other_formulas": [{"formula": "Rb2LuP2S7", "space_group": "C2", "share_of_atoms": 0.6, "formation_energy_eV_per_atom": -1.186, "structure_is_by_analogy": true}, {"formula": "LuPS4", "space_group": "P2_1/c", "share_of_atoms": 0.3, "formation_energy_eV_per_atom": -1.164, "structure_is_from": "the Materials Project"}, {"formula": "PS", "space_group": "P2_1/c", "share_of_atoms": 0.1, "formation_energy_eV_per_atom": -0.194, "structure_is_by_analogy": true}], "energy_above_that_mixture_meV_per_atom": -8}, "structure": {"cell": {"a": 7.093, "b": 7.267, "c": 9.647, "alpha": 94.51, "beta": 94.11, "gamma": 89.56}, "sites": [["Rb", "2i", 0.0038, 0.0854, 0.2482], ["Lu", "2i", 0.4489, 0.6125, 0.2746], ["P", "2i", 0.1586, 0.5152, 0.9847], ["P", "2i", 0.4511, 0.8888, 0.562], ["S", "2i", 0.1803, 0.4722, 0.7755], ["S", "2i", 0.2115, 0.7839, 0.4579], ["S", "2i", 0.2365, 0.769, 0.0678], ["S", "2i", 0.3074, 0.3313, 0.0955], ["S", "2i", 0.3501, 0.3156, 0.4589], ["S", "2i", 0.4378, 0.0153, 0.753]], "relaxed_in": "r²SCAN", "before_relaxation": {"source": "a guess, made by putting other elements into another crystal's structure, and relaxing or resizing it with learned potentials", "space_group": "P-1", "cell": {"a": 7.156, "b": 7.3, "c": 9.553, "alpha": 94.8, "beta": 93.61, "gamma": 90.12}, "sites": [["Rb", "2i", 0.011, 0.094, 0.2521], ["Lu", "2i", 0.4565, 0.6215, 0.2672], ["P", "2i", 0.1564, 0.5186, 0.982], ["P", "2i", 0.4502, 0.8884, 0.5616], ["S", "2i", 0.1772, 0.4763, 0.7707], ["S", "2i", 0.2156, 0.783, 0.4526], ["S", "2i", 0.2312, 0.7727, 0.066], ["S", "2i", 0.3123, 0.3385, 0.0887], ["S", "2i", 0.3551, 0.3147, 0.4586], ["S", "2i", 0.4315, 0.0116, 0.7559]]}}, "notes_on_the_results": {"notes": ["Through its 7 S, Lu shares edges with 1 Lu and 2 P, and corners with 3 P. Through its 3 S, P1 shares an edge with 1 Lu, and a corner with 1 Lu. Through its 3 S, P2 shares an edge with 1 Lu, and corners with 2 Lu. That count leaves out Rb.", "The formation energy is relative to bcc Rb, hcp Lu (ferromagnetic in r²SCAN, unlike the real metal; the moments lower that metal by about 25 meV per Lu atom), black P (measured enthalpies usually start from red P or else from white P, which lies higher) and orthorhombic S₈.", "The PS in the mixture lies 30 meV per atom below a measured form, which is in space group C2/c (COD 2106562).", "No moments survive from a start with parallel spins.", "The band gap is indirect, from the zone-boundary point k = (0.5, 0.5, 0) to a point near k = (0.19, 0.42, −0.35). The least direct gap lies at a point near k = (0.11, 0.43, −0.42). Here k is in the reciprocal axes of the conventional cell."]}, "run_times": {"relaxation_and_ground_state": ["The learned potential PET-MAD, first guess at the structure, which DFT may not use (20 atoms): 11 s on 4 vCPUs (AMD EPYC).", "r²SCAN single point, 2 runs (20 atoms): 5 s (24 k-points, spin-polarised) and 9 s (80 k-points) on 16 vCPUs (AMD EPYC).", "r²SCAN relaxation (20 atoms, 24 k-points, 8 steps): 22 s on 16 vCPUs (Intel Xeon).", "r²SCAN single point with band energies, 3 runs (20 atoms, 24 k-points): from 18 s (bands at 30 k-points) to 39 s (bands at 108 k-points) on 16 vCPUs (Intel Xeon), summing to 93 s.", "Together these used 35 vCPU-minutes."]}}